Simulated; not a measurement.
{"formula": "Re2SCl8", "space_group": "C2/m", "property": "band gap", "method": {"name": "HSE06, without phonons or spin–orbit coupling, but for the values that name the coupling", "program": "dft", "known_error": "We have no test on such crystals, and in our tests on other compounds of early transition metals HSE06 was usually wider than the measured gap, mostly an edge of absorption, by 0.4 to 1.0 eV."}, "notes": ["HSE06's band edges were sought on its k-mesh, at points where the ground state's bands lie at or near their edges, and where its own levels pointed to a narrower gap. So a place that symmetry doesn't fix is usually taken from those bands, and is only rough.", "The change that spin–orbit coupling makes to the gap is from HSE06 made self-consistent with it.", "Coordinates of k are in the reciprocal axes of the conventional cell."], "structure": {"cell": {"a": 7.592, "b": 10.521, "c": 7.393, "beta": 90.49}, "sites": [["Re", "4i", 0.1016, 0, 0.2641], ["S", "2a", 0, 0, 0], ["Cl", "4i", 0.1895, 0, 0.5958], ["Cl", "4i", 0.3916, 0, 0.2039], ["Cl", "8j", 0.0934, 0.2164, 0.2998]], "relaxed_in": "r²SCAN+rVV10", "starting_structure": "a calculated one from the Alexandria database"}, "values": {"band_gap_eV": 0.79, "gap_type": "indirect", "valence_top_at": "zone-boundary point k = (0, 1, 0)", "conduction_bottom_at": "Γ", "least_direct_gap_eV": 1.05, "least_direct_gap_at": "near k = (0.2, 0, 0.37)", "band_gap_with_spin_orbit_eV": 0.72, "least_direct_gap_with_spin_orbit_eV": 1.03}, "ground_state": {"method": "r²SCAN+rVV10", "program": "dft", "energy_above_hull_meV_per_atom": 82, "band_gap_eV": 0.08, "band_gap_with_spin_orbit_eV": 0.09, "magnetic_order": "none"}, "run_times": {"this_property": ["HSE06 single point with band energies, 2 runs (11 atoms): 22 s (18 k-points, bands at 2 k-points) and 35 s (63 k-points, bands at 6 k-points) on 16 vCPUs (Intel Xeon).", "HSE06 single point (11 atoms, 63 k-points): 21 s on 16 vCPUs (Intel Xeon).", "HSE06+SOC single point with band energies (11 atoms, 18 k-points, bands at 2 k-points): 2.6 min on 16 vCPUs (Intel Xeon).", "Together these used 62 vCPU-minutes."]}}